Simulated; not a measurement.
{"formula": "Ca2Ni3Sn2", "space_group": "Pmma", "property": "electric field gradients and quadrupole couplings", "method": {"name": "r²SCAN", "program": "our DFT code", "known_error": "In our tests on 74 crystals, 83 quadrupole couplings of various elements lay typically 10% from the measured ones, and within 25% four times in five, though small ones can be far off."}, "notes": ["The gradients are for atoms at rest. Vzz is the tensor's principal value of largest size. A coupling is the size of eQVzz/h, for the isotope's tabulated quadrupole moment Q (Stone, IAEA, INDC(NDS)-0833, 2021). A site's number counts its element's sites in the structure's order.", "Spin–orbit coupling is left out, which can move the gradients at and beside Sn. In our tests it moved some heavy elements' by next to nothing, and Bi's in Bi₂Se₃ by over half."], "caution": "Some of these results are doubtful; see the notes after them.", "structure": {"cell": {"a": 9.292, "b": 4.248, "c": 7.27}, "sites": [["Ca", "2a", 0, 0, 0], ["Ca", "2f", 0.25, 0.5, 0.3465], ["Ni", "2e", 0.25, 0, 0.6867], ["Ni", "4j", 0.0764, 0.5, 0.6533], ["Sn", "2c", 0, 0, 0.5], ["Sn", "2f", 0.25, 0.5, 0.9121]], "relaxed_in": "r²SCAN", "starting_structure": "a calculated one, made by putting other elements into a structure from the Materials Project or the Crystallography Open Database and relaxing it with the learned potential PET-OMat"}, "values": {"sites": {"Ca1": {"Vzz_1e21_V_per_m2": 3.1, "asymmetry": 0.66, "Vzz_axis": "at 70° to its shortest bond (to Sn)", "isotope": "43Ca", "quadrupole_coupling_size_MHz": 3.05, "highest_NQR_line_MHz": 0.624}, "Ca2": {"Vzz_1e21_V_per_m2": 3.18, "asymmetry": 0.2, "Vzz_axis": "along b", "isotope": "43Ca", "quadrupole_coupling_size_MHz": 3.14, "highest_NQR_line_MHz": 0.67}, "Ni1": {"Vzz_1e21_V_per_m2": 1.22, "asymmetry": 0.76, "isotope": "61Ni", "quadrupole_coupling_size_MHz": 4.78, "highest_NQR_line_MHz": 2.61}, "Ni2": {"Vzz_1e21_V_per_m2": -2.16, "asymmetry": 0.93, "isotope": "61Ni", "quadrupole_coupling_size_MHz": 8.48, "highest_NQR_line_MHz": 4.81}, "Sn1": {"Vzz_1e21_V_per_m2": 18.0, "asymmetry": 0.91}, "Sn2": {"Vzz_1e21_V_per_m2": 12.3, "asymmetry": 0.59}}}, "ground_state": {"method": "r²SCAN", "program": "our DFT code", "energy_above_hull_meV_per_atom": 30, "magnetic_order": "none"}, "notes_on_the_results": {"notes": ["The gradient at Ni1 and Ni2 is less sure than the known error says. In our repeats of gradients over 0.3 × 10²¹ V/m² that passed our other checks, our DFT code's and VASP's sizes differed by over a quarter at 17 of 48 sites of Ni and 12 of 44 of Ir, against 4% of all others.", "At Ni1, Ni2, Sn1 and Sn2, a coarser mesh of k-points may change the gradient by up to a quarter, or by 0.04 × 10²¹ V/m² where it is small.", "Where the asymmetry is near 1, Vzz's sign and axis say little."]}, "run_times": {"this_property": ["Our DFT code, r²SCAN single point with electric field gradients, 2 runs (14 atoms): 15 s (320 k-points) and 32 s (660 k-points) on 16 vCPUs."]}}